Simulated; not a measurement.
{"formula": "CuCo3(PO4)4", "space_group": "Pm", "property": "magnetic ground state among collinear orders", "method": {"name": "r²SCAN+U (U = 2.3 eV on Co)", "program": "dft", "known_error": "On oxides and halides with a U in our tests, it told rightly whether a magnet has a net moment or is an antiferromagnet in 158 of 184, missed measured ordered moments by 0.3 μB on average, and gave an order to 10 of 11 that really have none. Its competing phases and elements may have used one too. Put on one zero, their energies agreed within 0.13 meV per atom in nine of ten, but about one magnetic run in fifty ended in another state."}, "notes": ["The moments are spins alone, and a site's is that within a sphere whose radius is about 0.4 of its atom's shortest bond.", "A label such as Co1 counts that element's sites, in the structure's order.", "r²SCAN binds monovalent Cu in oxides too weakly against divalent Cu and the metal, by about 0.1 eV for each Cu atom in our test against measurement. So it makes Cu₂O unstable against CuO and Cu, though the real one is stable.", "In our tests on oxides, the gap in r²SCAN with a U missed measured ones by 0.5 eV on average, and was about as often too wide as too narrow."], "caution": "Some of these results are doubtful; see the notes after them.", "values": {"magnetic_order": "antiferromagnetic", "kind_of_order_is_decided_in_this_method": false, "net_moment_μB_per_formula_unit": 0.0, "site_moments_μB": {"Co1": [3.01, -3.01], "Co2": [3.0, -3.0], "Co3": [1.94, -1.94], "O1": [0.07, -0.07], "O3": [0.08, -0.08], "O5": [0.11, -0.11], "O6": [0.08, -0.08], "O7": [0.06, -0.06], "O8": [0.03, -0.03], "O9": [0.03, -0.03], "O10": [0.13, -0.13, 0.09, -0.09], "O11": [0.13, -0.13], "O12": [0.05, -0.05]}, "list_of_orders": [{"order": "spins opposed in half of the Co1–Co3 pairs at 3.75 Å, all of the Co1–Co1 pairs at 4.78 Å, none of the Co2–Co3 pairs at 5.11 Å and none at 5.28 Å", "energy_meV_per_magnetic_atom": -24}, {"order": "the ground state's order (spins opposed in half of the Co1–Co3 pairs at 3.75 Å, all of the Co1–Co1 pairs at 4.78 Å, all of the Co2–Co3 pairs at 5.11 Å and none at 5.28 Å)", "energy_meV_per_magnetic_atom": -24}, {"order": "spins opposed in half of the Co1–Co3 pairs at 3.75 Å, all of the Co1–Co1 pairs at 4.78 Å, none of the Co2–Co3 pairs at 5.11 Å and all at 5.28 Å", "energy_meV_per_magnetic_atom": -23}, {"order": "spins opposed in all of the Co1–Co3 pairs at 3.75 Å, none of the Co1–Co1 pairs at 4.78 Å, none of the Co2–Co3 pairs at 5.11 Å and none at 5.28 Å", "energy_meV_per_magnetic_atom": -7.8}, {"order": "parallel spins", "energy_meV_per_magnetic_atom": 0}]}, "structure": {"cell": {"a": 4.776, "b": 5.814, "c": 9.816, "beta": 93.09}, "sites": [["Cu", "1a", -0.0167, 0, 0.0042], ["Co", "1a", 0.2908, 0, 0.5221], ["Co", "1b", 0.4162, 0.5, 0.0946], ["Co", "1b", 0.7743, 0.5, 0.5952], ["P", "1a", 0.4599, 0, 0.2068], ["P", "1a", 0.7765, 0, 0.7066], ["P", "1b", 0.248, 0.5, 0.4058], ["P", "1b", 0.9295, 0.5, 0.9047], ["O", "1a", 0.0871, 0, 0.6886], ["O", "1a", 0.1383, 0, 0.1758], ["O", "1a", 0.5058, 0, 0.3609], ["O", "1a", 0.7258, 0, 0.8598], ["O", "1b", 0.1841, 0.5, 0.2536], ["O", "1b", 0.5686, 0.5, 0.4299], ["O", "1b", 0.6202, 0.5, 0.9228], ["O", "1b", 1.001, 0.5, 0.7544], ["O", "2c", 0.0962, 0.3023, 0.9814], ["O", "2c", 0.1108, 0.2923, 0.478], ["O", "2c", 0.5901, 0.2135, 0.1414], ["O", "2c", 0.6122, 0.2024, 0.6336]], "relaxed_in": "r²SCAN+U (U = 2.3 eV on Co)", "starting_structure": "a calculated one from the Alexandria database"}, "ground_state": {"method": "r²SCAN+U", "program": "dft", "energy_above_hull_meV_per_atom": 82}, "notes_on_the_results": {"notes": ["By their coarse meshes of k-points, the list's energies can be several meV off.", "Started from a learned potential's guess instead, DFT relaxes the crystal into another form, with space group Pm and 11.42 Å³ per atom, which is 12 meV per atom lower, and which the energy above the hull doesn't count. That form is antiferromagnetic, with moments of up to 3.01 μB within atomic spheres.", "Spins are opposed in half of the Co1–Co3 pairs at 3.76 Å and in half at 3.90 Å. The spins form alternating (111) layers, 3.4 Å apart.", "This is the lowest state found from 25 collinear starts. The list's distances and energies, per Co, are from rougher runs with fewer k-points, on the structure relaxed from parallel spins. With the two compared states relaxed and with the full k-points, this state lies 25 meV per Co below parallel spins. The order that is lowest in the list has no final run to set against this one, so the pattern of the opposed spins is in doubt. The list leaves out further states, from −22 up.", "In its magnetic order, a distortion shifts atoms by up to 0.01 Å, which is averaged out in the structure that is given.", "The electrons with a U may settle in several states, and this is the lowest that a search found in this cell. A run that starts from free atoms' orbitals, with high parallel spins, ends instead in another insulating state. Before DFT's relaxation, which may have begun from a structure that a learned potential had relaxed, that lies 3 meV per atom above the lowest state that a search of the orbitals finds."]}}